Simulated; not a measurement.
{"formula": "Cs2ZnPo2", "space_group": "Ibam", "property": "relaxed structure and formation energy", "method": {"name": "r²SCAN+rVV10", "program": "our DFT code", "known_error": "On compounds with a large volume per atom in our tests, it missed measured formation enthalpies by 0.06 eV per atom and volumes by 1.7% on average."}, "notes": ["A learned potential took the relaxation's first steps, and DFT finished it. No distortion of lower symmetry was looked for, except any that an order of spins or orbitals brings, so the crystal may be unstable against one.", "The values with spin–orbit coupling rest on a further run, with no atom moved. All the others leave it out. In our tests on six compounds, our DFT code and VASP differed by 0.01 eV per atom on average in the coupling's effect on the formation energy.", "The hull is built from a list of measured and predicted phases of these elements, in the same method. Most of those were relaxed by a learned potential and then loosely by DFT, which in a few left the potential's cell as it was.", "Without spin–orbit coupling, which lowers free atoms of Tl, Pb, Bi and Po, the cohesive energy is too high.", "The density takes Po's mass number as 209.", "Our list of phases has no other structure of this formula, so none was compared.", "Nearly all the compounds of Po from which the hull is built are copies of like elements' compounds, so a missing competing phase is likelier than usual.", "Polonium has no stable isotope, so this crystal is radioactive.", "Without spin–orbit coupling, the gap in r²SCAN+rVV10 of a compound of Pb, Bi or Po can be far wider than the real one, as it is in PbTe and Bi₂Te₃.", "With spin–orbit coupling a gap in r²SCAN+rVV10 is usually too narrow, so it needn't be nearer the real one than the gap without."], "values": {"formation_energy_eV_per_atom": -0.904, "energy_above_hull_meV_per_atom": 0, "cohesive_energy_eV_per_atom": 2.53, "band_gap_eV": 1.83, "gap_is_direct": false, "least_direct_gap_eV": 1.89, "density_g_per_cm3": 5.57, "volume_Å3_per_atom": 44.71, "magnetic_order": "none", "formation_energy_with_spin_orbit_eV_per_atom": -0.833, "band_gap_with_spin_orbit_eV": 1.25, "least_direct_gap_with_spin_orbit_eV": 1.27, "dimensions_of_bonding": 3, "is_polar": false, "nearest_neighbours_Å": {"Zn–Po": 2.79, "Cs–Zn": 3.83}, "neighbours": {"Cs": "2 Zn at 3.83 Å, 6 Po at 3.88 to 4.03 Å and 2 Cs at 4.62 Å", "Zn": "4 Po at 2.79 Å, 2 Zn at 3.65 Å and 4 Cs at 3.83 Å", "Po": "2 Zn at 2.79 Å (82° apart) and 6 Cs at 3.88 to 4.03 Å"}, "lowest_mixture_of_other_formulas": [{"formula": "Cs6ZnPo4", "space_group": "P6_3mc", "share_of_atoms": 0.55, "formation_energy_eV_per_atom": -1.023, "structure_is_by_analogy": true}, {"formula": "Cs2Zn3Po4", "space_group": "Ibam", "share_of_atoms": 0.45, "formation_energy_eV_per_atom": -0.65, "structure_is_by_analogy": true}], "energy_above_that_mixture_meV_per_atom": -49}, "structure": {"cell": {"a": 7.927, "b": 15.435, "c": 7.307}, "sites": [["Cs", "8j", 0.1786, 0.3576, 0], ["Zn", "4a", 0, 0, 0.25], ["Po", "8j", 0.1798, 0.1005, 0]], "relaxed_in": "r²SCAN+rVV10", "before_relaxation": {"source": "a guess, made by putting other elements into another crystal's structure, with its cell estimated from like compounds, by learned potentials and a fit to DFT's volumes", "space_group": "Ibam", "cell": {"a": 7.974, "b": 15.478, "c": 7.33}, "sites": [["Cs", "8j", 0.1789, 0.358, 0], ["Zn", "4a", 0, 0, 0.25], ["Po", "8j", 0.1763, 0.0994, 0]]}}, "notes_on_the_results": {"notes": ["The formation energy is relative to bcc Cs, hcp Zn and simple cubic Po.", "The relaxed crystal is itself among the listed phases, one built by analogy with a form of K₂ZnTe₂.", "No moments survive from a start with parallel spins.", "The band gap is indirect, from a point near k = (0, 0, 0.25) to Γ. At their nearest, the two edges' k-points lie 0.21 Å⁻¹ apart. The least direct gap lies at Γ. Here k is in the reciprocal axes of the conventional cell."]}, "run_times": {"relaxation_and_ground_state": ["The learned potential PET-MAD, first guess at the structure, which DFT may not use (10 atoms): 11 s on 4 vCPUs (AMD EPYC).", "Our DFT code, r²SCAN+rVV10 single point, 2 runs (10 atoms): 49 s (16 k-points) and 1.7 min (24 k-points, spin-polarised) on 4 vCPUs (Intel Xeon).", "Our DFT code, r²SCAN+rVV10 relaxation (10 atoms, 24 k-points, 11 steps): 5.6 min on 4 vCPUs (Intel Xeon).", "Our DFT code, r²SCAN+rVV10 relaxation (10 atoms, 96 k-points, 2 steps): 34 s on 16 vCPUs (Intel Xeon).", "Our DFT code, r²SCAN+rVV10 single point with band energies (10 atoms, 24 k-points, bands at 31 k-points): 21 s on 16 vCPUs (Intel Xeon).", "Our DFT code, r²SCAN+rVV10 single point with band energies (10 atoms, 24 k-points, bands at 11 k-points): 59 s on 4 vCPUs (Intel Xeon).", "Our DFT code, r²SCAN+rVV10+SOC single point with band energies, 2 runs (10 atoms, 16 k-points): 69 s (bands at 11 k-points) and 10 min (with a search for the band edges over many further k-points) on 16 vCPUs (Intel Xeon).", "Together these used 3.9 vCPU-hours."]}}